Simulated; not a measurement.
{"formula": "BPO4", "space_group": "I-4", "property": "an insulator's optical gap, which is its quasiparticle gap less the exciton's binding", "method": {"name": "G₀W₀ with the Bethe–Salpeter equation, starting from the crystal as relaxed in r²SCAN", "program": "dft", "as_run": ["Optical gap by G₀W₀ and the Bethe–Salpeter equation, in the DFT code, from r²SCAN's states on its structure from r²SCAN. Spin–orbit coupling, phonons and the ions' screening are left out."], "by_quantity": ["optical gap: G₀W₀ and the Bethe–Salpeter equation, for the lowest exciton, which may be dark or indirect; estimated for the indirect exciton, with the direct one at 10.22 eV"], "in_general": "The lowest singlet exciton's binding energy is taken off G₀W₀'s gap from r²SCAN, which copper can make 1 eV too low. Spin–orbit coupling, phonons and the ions' screening are left out. The result missed 45 measured optical gaps above 3 eV by 0.4 eV on average, against HSE06's 0.8. It was 0.3 eV too high in d⁰ and f⁰ oxides under 5 eV, probably partly because our basis is incomplete, and averaged 0.3 too low above 5 eV. The DFT code calculates the quasiparticle levels and solves the equation. Our own scripts extrapolate both in k-points and basis, subtract the binding from the gap, and use the Wannier–Mott formula for an exciton that is too wide.", "caveats": ["No parameter was fitted to measurement, but r²SCAN is G₀W₀'s usual start here because it came nearest to measured gaps in tests, which may have included this crystal."]}, "notes": ["Optical gap by G₀W₀ and the Bethe–Salpeter equation, in the DFT code, from r²SCAN's states on its structure from r²SCAN. Spin–orbit coupling, phonons and the ions' screening are left out."], "structure": {"cell": {"a": 4.352, "c": 6.659}, "sites": [["B", "2a", 0, 0, 0], ["P", "2c", 0, 0.5, 0.25], ["O", "8g", 0.1387, 0.2414, 0.1231]], "relaxed_in": "r²SCAN", "starting_structure": "a measured one from the Crystallography Open Database"}, "values": {"optical_gap_by_G₀W₀_and_the_Bethe–Salpeter_equation_in_eV": "9.96 (estimated for the indirect exciton, with the direct one at 10.22 eV)", "energy_of_the_lowest_direct_exciton_by_G₀W₀_and_the_Bethe–Salpeter_equation_in_eV": 10.22, "excess_of_the_least_direct_gap_over_the_band_gap_by_G₀W₀_before_the_exciton_in_eV": 0.26, "binding_energy_of_the_exciton_that_the_optical_gap_counts_in_eV": 1.3, "band_gap_by_G₀W₀_before_the_exciton_in_eV": 11.26, "is_found_to_have_a_dark_or_weak_lowest_exciton_with_no_bright_line_within_0.4_eV_(counted_as_no_if_its_brightness_isn't_calculated)": true}, "notes_on_the_results": {"notes": ["Band gap by G₀W₀: 11.26 eV, indirect, from the zone-boundary point k = (0, 0, 1) to Γ. The least direct gap is 11.52 eV, at Γ. Here k is in the reciprocal axes of the conventional cell.", "On r²SCAN's bands, all moved by one shift, the equation binds the lowest singlet exciton by 1.41 eV below the least direct gap, with an electronic permittivity of 2.36 in the random-phase approximation, after numerical corrections to the 1.37 and 1.36 eV that meshes of 125 and 343 k-points give. On G₀W₀'s own levels, by a run on a coarse mesh, that becomes 1.30 eV.", "The lowest singlet (2 states alike) is dark, with an oscillator strength of only about 0.001 per nm³. It sets the optical gap all the same, since it can still absorb a little, by itself or with a phonon. The first bright line lies about 650 meV above it.", "Optical gap: 9.96 eV, with a numerical error of about 0.09 eV. That is an estimate of the indirect exciton's energy. Only the direct exciton is calculated, which lies at 10.22 eV, and the indirect one is taken to be bound as strongly. A compact exciton gains less from an indirect gap, so the real edge may lie somewhat higher. Light makes an indirect exciton only with a phonon, so absorption begins weakly."], "on_the_method": {"caveats": ["Optical gap: 9.96 eV, with a numerical error of about 0.09 eV. That is an estimate of the indirect exciton's energy."], "uncertainty_of_the_calculation": {"optical gap": "0.09 eV"}}}, "run_times": {"this_calculation": ["G₀W₀@r²SCAN quasiparticle energies with their ground state, 6 runs (6 atoms): from 3 s (2×2×2 k-mesh, 159 bands, 100 eV screening cutoff) to 2.2 min (2×2×2 k-mesh, 1,161 bands, 400 eV screening cutoff) on 4 vCPUs (AMD EPYC), summing to 5.7 min.", "r²SCAN single point with band energies, 3 runs (6 atoms): from 2 s (144 k-points, bands at 22 k-points) to 6 s (576 k-points, bands at 53 k-points) on 4 vCPUs (AMD EPYC), summing to 13 s.", "r²SCAN DFPT permittivity and Born charges with their ground state (6 atoms, 6×6×6 k-mesh): 22 s on 4 vCPUs (AMD EPYC).", "BSE@r²SCAN singlet and triplet excitons with their ground state and RPA screening, 4 runs (6 atoms): from 8 s (5×5×5 k-mesh, 8 valence and 4 conduction bands, 51 empty bands in the screening, 50 eV screening cutoff) to 65 s (7×7×7 k-mesh, 8 valence and 4 conduction bands, 51 empty bands in the screening, 50 eV screening cutoff) on 16 vCPUs, summing to 2.4 min.", "BSE@G₀W₀@r²SCAN singlet exciton with its quasiparticle energies and ground state (6 atoms, 5×5×5 k-mesh, 8 valence and 4 conduction bands, 143 empty bands in the screening, 100 eV screening cutoff): 8.2 min on 16 vCPUs (AMD EPYC).", "Together these used 3.2 vCPU-hours."]}}